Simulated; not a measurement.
{"formula": "Mo2Ga2C", "space_group": "P6_3/mmc", "property": "core-level shift in X-ray photoemission", "of": {"line": "Ga 2p", "reference": "gallium, in space group 64"}, "method": {"name": "r²SCAN without spin–orbit coupling, with a core electron lifted to the Fermi level on one atom in a supercell of 90 atoms, and the valence electrons relaxed (ΔSCF). Our own script subtracts the reference crystal's result", "program": "VASP 6.6.1", "known_error": "In our tests on 43 lines of metals it missed the measured shifts by 0.3 eV on average, and Pd's and Pt's in intermetallics were about 0.6 too high."}, "notes": ["A positive shift is a higher binding energy than the reference's. The initial-state part is from the level's depth in the ground state, and the screening part is positive where the hole is screened less well than in the reference. Satellites, vibrations and surfaces are left out.", "The level's depth is from the crystal's own cell, and the screening part from two runs of the supercell with the same settings, with the hole and without. There the hole's atom is a species of its own, and the others may have softer PAW files.", "The reference was calculated at its measured structure."], "structure": {"cell": {"a": 3.048, "c": 17.961}, "sites": [["Mo", "4f", "1/3", "2/3", 0.0652], ["Ga", "4f", "1/3", "2/3", 0.6817], ["C", "2a", 0, 0, 0]], "relaxed_in": "r²SCAN", "starting_structure": "a calculated one from the Materials Cloud three-dimensional crystals database, as copied in the data set Massive Atomic Diversity"}, "values": {"binding_energy_from_the_fermi_level_eV": 1116.15, "binding_energy_shift_eV": -0.25, "initial_state_part_eV": -0.38, "screening_part_eV": 0.13, "counted_from": "the Fermi level", "reference_counted_from": "the Fermi level"}, "ground_state": {"method": "r²SCAN", "program": "our DFT code", "energy_above_hull_meV_per_atom": 22, "magnetic_order": "none"}, "run_times": {"this_property": ["VASP, r²SCAN ground state with its core levels, 2 runs: 80 s (10 atoms, 768 k-points) and 2.0 min (4 atoms, 2,700 k-points) on 16 vCPUs.", "VASP, r²SCAN ΔSCF core-level binding energy from a ground state and a core-hole run, 2 runs: 2.7 min (32 atoms, 36 k-points) and 35 min (90 atoms, 32 k-points) on 16 vCPUs.", "Together these used 11 vCPU-hours.", "Its runs, timed or not, include those on its reference."]}}